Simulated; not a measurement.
{"formula": "LiPrTiO4", "space_group": "P4/nmm", "property": "band gap", "method": {"name": "HSE06, without phonons or spin–orbit coupling", "program": "our DFT code"}, "notes": ["Real 4f levels can lie within the gap, and absorb light below it.", "The remaining notes are on the crystal's structure and ground state.", "Pr is calculated as trivalent, with its 4f electrons held in the core, so their moment and levels are left out. Its PAW file is pslibrary's, regenerated with an added f projector that was set by agreement with VASP.", "Pr's filled 4f level can really lie above the anions' bands, and narrow the gap greatly. Pr₂O₃'s measured optical gap is 3.9 eV (quoted by Boust et al., arXiv:2110.00400), while in our test HSE06 gave 5.3 with Pr's 4f shell frozen."], "values": {"band_gap_eV": 4.05, "gap_type": "indirect", "valence_top_at": "A", "conduction_bottom_at": "Γ", "least_direct_gap_eV": 4.17, "least_direct_gap_at": "Γ"}, "structure": {"origin_choice": 2, "cell": {"a": 3.724, "c": 12.213}, "sites": [["Li", "2a", 0.75, 0.25, 0], ["Pr", "2c", 0.25, 0.25, 0.3822], ["Ti", "2c", 0.25, 0.25, 0.7945], ["O", "2c", 0.25, 0.25, 0.5771], ["O", "2c", 0.25, 0.25, 0.9401], ["O", "4f", 0.75, 0.25, 0.2458]], "relaxed_in": "r²SCAN", "starting_structure": "a calculated one, made by putting other elements into a structure from the Materials Project or the Crystallography Open Database and relaxing it with the learned potential PET-OMat"}, "ground_state": {"method": "r²SCAN", "program": "our DFT code", "energy_above_hull_meV_per_atom": 10, "band_gap_eV": 2.84, "magnetic_order_without_4f_moments": "none"}, "notes_on_the_results": {"on_the_method": {"known_error": "In our tests on 35 oxides of early transition metals to which it gave over 4 eV, HSE06's gap was always wider than the measured one, mostly an edge of absorption, by 1.0 eV on average."}}, "run_times": {"this_property": ["Our DFT code, HSE06 single point with band energies (14 atoms, 50 k-points, bands at 3 k-points): 37 s on 16 vCPUs (AMD EPYC)."]}}